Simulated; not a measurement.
{"series": "Loss of NHMe from B(NHMe)Z2 as a radical, in the gas", "what_changes": "the ligand Z, which stays", "about": "These values are gathered from the members' own records, and the series may have further members that aren't given here. A pair of members is compared in the methods that have both. The methods disagree on it if two put it in opposite orders, each by more than any stated margin, and it's otherwise too close to tell if one is within that margin. Signs are counted likewise. A percentage is null where the mean size is within the margin. Agreement between methods doesn't show that they're right.", "quantities": [{"quantity": "the reaction's enthalpy at 298 K, in kJ/mol", "methods_and_checks": ["Single points, in Gaussian bases, on PBE0-D3(BJ) structures, with shared vibrational and spin–orbit terms. CCSD(T) is in a triple-zeta basis, with MP2's correction to quadruple zeta. A member may never have been made. The check that follows covers only the members that are marked as within it. On 36 measured main-group bond enthalpies (nearly all to H, halogens or alkyls, and none of them to Ga or In), ωB97M-V is off by a mean of 10 kJ/mol (3.1%), and passes the marks that were set beforehand."], "members": [{"member": "BH2(NHMe) (Z = H)", "ωB97M-V": 579.3, "PBE0-D3(BJ)": 563.1, "r²SCAN-D4": 545.3, "ωB97M(2)": 579.6, "CCSD(T)": 570.3}, {"member": "BMe2(NHMe) (Z = Me)", "ωB97M-V": 548.9, "PBE0-D3(BJ)": 527.8, "r²SCAN-D4": 508.7, "ωB97M(2)": 551.8, "CCSD(T)": 545.6}, {"member": "BCl2(NHMe) (Z = Cl)", "ωB97M-V": 553.1, "PBE0-D3(BJ)": 531.2, "r²SCAN-D4": 510.1, "ωB97M(2)": 553.6, "CCSD(T)": 544.3}, {"member": "B(NHMe)3 (Z = NHMe, methylamido)", "ωB97M-V": 499.7, "PBE0-D3(BJ)": 474.1, "r²SCAN-D4": 455.6, "ωB97M(2)": 496.8, "CCSD(T)": 491.0}], "agreement": {"margin": 4.0, "all methods": {"on_each_member's_sign": {"agree": 4, "disagree": 0}, "on_each_pair's_order": {"agree": 5, "disagree": 0, "too_close_to_tell": 1}}, "PBE0-D3(BJ) against ωB97M-V": {"on_each_member's_sign": {"agree": 4, "disagree": 0}, "on_each_pair's_order": {"agree": 5, "disagree": 0, "too_close_to_tell": 1}, "mean_difference": -21.2, "mean_absolute_difference_as_percent_of_the_mean_size": 3.9, "mean_absolute_difference_in_changes_between_members_as_percent_of_their_mean_size": 11.9}, "r²SCAN-D4 against ωB97M-V": {"on_each_member's_sign": {"agree": 4, "disagree": 0}, "on_each_pair's_order": {"agree": 5, "disagree": 0, "too_close_to_tell": 1}, "mean_difference": -40.3, "mean_absolute_difference_as_percent_of_the_mean_size": 7.4, "mean_absolute_difference_in_changes_between_members_as_percent_of_their_mean_size": 13.6}, "ωB97M(2) against ωB97M-V": {"on_each_member's_sign": {"agree": 4, "disagree": 0}, "on_each_pair's_order": {"agree": 5, "disagree": 0, "too_close_to_tell": 1}, "mean_difference": 0.2, "mean_absolute_difference_as_percent_of_the_mean_size": 0.3, "mean_absolute_difference_in_changes_between_members_as_percent_of_their_mean_size": 7.2}, "CCSD(T) against ωB97M-V": {"on_each_member's_sign": {"agree": 4, "disagree": 0}, "on_each_pair's_order": {"agree": 5, "disagree": 0, "too_close_to_tell": 1}, "mean_difference": -7.45, "mean_absolute_difference_as_percent_of_the_mean_size": 1.4, "mean_absolute_difference_in_changes_between_members_as_percent_of_their_mean_size": 7.1}}}, {"quantity": "the length of the bond that breaks, in Å", "methods_and_checks": ["Relaxed in PBE0-D3(BJ), in the DFT code. On 33 measured gas-phase bond lengths, PBE0-D3(BJ) is off by a mean of 0.009 Å (0.5%), and passes the marks that were set beforehand."], "members": [{"member": "BH2(NHMe) (Z = H)", "PBE0-D3(BJ)": 1.383}, {"member": "BMe2(NHMe) (Z = Me)", "PBE0-D3(BJ)": 1.399}, {"member": "BCl2(NHMe) (Z = Cl)", "PBE0-D3(BJ)": 1.383}, {"member": "B(NHMe)3 (Z = NHMe, methylamido)", "PBE0-D3(BJ)": 1.428}]}]}